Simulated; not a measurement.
{"step": "CH3CHCH* → CH3CCH* + H*", "face": "Ir(111)", "about": "Part of a network of reactions for the thermal atomic layer deposition of Ir on itself. The slab was cut from the crystal at rev-vdW-DF2's lattice (a = 3.859 Å), and is 11.1 Å thick, with its lowest 67% of atoms held. In rev-vdW-DF2's tests of this slab with Cl, CO and an adatom, a finer k-mesh than the energies' moved an energy of adsorption by up to 0.02 eV (1.0%), a wider cell (where the site was the same) by 0.05 eV (2.3%), and more held layers by 0.06 eV (2.9%), where the percentages are of those energies' mean size.", "method": "Plane-wave PAW DFT in our DFT code. rev-vdW-DF2 made the structures and vibrations, from starts that learned potentials proposed, and r²SCAN+rVV10, optB88-vdW and RPBE are single points on those structures. optB88-vdW is close kin to rev-vdW-DF2, so their agreement shows little, and RPBE has no dispersion, so it binds large fragments too weakly. A star marks what is adsorbed. Each fragment is alone in its cell on a clean face, where a film that grows is crowded and rough. Energies are electronic, with no zero-point energy unless they say so. The slab is Ir96, with its lowest 64 atoms held, in a cell of 1.03 nm² by 27.5 Å, with a dipole correction. Its k-mesh is 2×2 shifted for structures and 3×3 shifted for energies, which are extrapolated from a Gaussian smearing of 0.2 eV. Each energy had a search for lower electronic states. rev-vdW-DF2's also tested for a magnet, and the other methods have spin only where it found one. Wavenumbers are with the slab held still, so by the reduced mass the stretch of a bond to one of its atoms is too low, by up to about half where that atom is much the lighter. Reactants and products are each at their lowest found, and apart, from runs that aren't among those timed here. Atoms count as bonded within 1.22 times the sum of their covalent radii plus 0.1 Å, and hollows of different stacking aren't told apart.", "search": "The learned potential PET-MAD began 18 scans and 40 guesses with the bonds half made, and refined the lowest, which it also tried at 24 other places. Another learned potential climbed from 32 copies of the lowest tops. DFT tried 1 of the lowest paths, and a lower one may exist. Moves between sites and conformers are taken to be faster than the step. One calculator jumped between all these structures, which is the likely cause of any warning on its trajectory's energy.", "known_errors": ["Against 15 barriers of small molecules on Ru, Rh, Ir and NiAl, derived from measurements (three are those of functionals that match molecular beams, one of them RPBE), the mean absolute error was 0.41 eV (46% of the mean size) in rev-vdW-DF2, 0.50 (55%) in r²SCAN+rVV10, 0.35 (39%) in optB88-vdW and 0.16 (18%) in RPBE. On average rev-vdW-DF2 put the 7 from the gas 0.56 eV (77%) too low, the 5 splittings on the surface 0.29 eV (31%) too low and the 3 recombinations 0.28 eV (22%) too high. In rev-vdW-DF2, 29 differences between them of over 0.2 eV (0.87 on average) were 58% off, and 86% had the right sign. So rev-vdW-DF2 missed our pass mark (0.2 eV and 25%, with differences under 50% off and 85% right in sign). RPBE met it. Trends between faces are barely tested. No measured case had a halogen, a precursor or a large ligand, or was on Mo or a silicide.", "A random 162 steps were searched again on PET-MAD alone, about three times as hard and from another seed. In rev-vdW-DF2 its top was over 0.1 eV lower (about 14% of a typical barrier) in 24, and that much higher in 11. Only 10 of the lower ones were converged saddles that lead to the products, and those were at most 0.5 eV lower.", "As a test of the program alone, VASP made r²SCAN+rVV10 single points on the same structures for 1099 steps of smaller fragments without spin. Its barriers differed from our DFT code's by a mean 0.004 eV (0.6% of their mean size), and by at most 0.03."], "outcome": "The top is a saddle that was converged on DFT's forces, with a negative curvature along its mode. DFT relaxations from its two sides gave the structures before and after it. Those could stop at 0.05 eV/Å, so either may be a shelf and no true minimum.", "top_above_the_reactants_eV": {"rev-vdW-DF2": 0.28, "r²SCAN+rVV10": 0.18, "optB88-vdW": 0.38, "RPBE": 0.32, "range": "0.20 eV, 69% of their mean size (0.20 eV without RPBE)"}, "reaction_energy_eV": {"rev-vdW-DF2": -0.45, "r²SCAN+rVV10": -0.58, "optB88-vdW": -0.39, "RPBE": -0.42, "range": "0.19 eV, 41% of their mean size (0.19 eV without RPBE)", "signs": "agree"}, "rates": {"about": "By transition-state theory, at kT/h over the highest in free energy of the top and the two sides, with no tunnelling, diffusion or count of equivalent paths. Where two fragments meet, a constant is per site, and is to be multiplied by both coverages. The adsorbate's atoms vibrate harmonically on a rigid slab, with imaginary modes and those under 50 cm⁻¹ raised to that, which understates the entropy of what is loosely bound.", "°C": [200, 300, 400], "forward": {"rev-vdW-DF2_zero_point_change_to_the_top_eV": -0.1, "rev-vdW-DF2_prefactor_over_the_top_at_300_°C_per_s": "6.3e+12", "log10_rate_constant_per_s": {"rev-vdW-DF2": [10.8, 11.2, 11.5], "r²SCAN+rVV10": [11.9, 12.1, 12.2], "optB88-vdW": [9.7, 10.3, 10.7], "RPBE": [10.4, 10.8, 11.2], "range": [2.2, 1.8, 1.5], "range_without_RPBE": [2.2, 1.8, 1.5]}}, "backward": {"rev-vdW-DF2_zero_point_change_to_the_top_eV": 0.01, "rev-vdW-DF2_prefactor_over_the_top_at_300_°C_per_s": "2.5e+12", "log10_rate_constant_per_s": {"rev-vdW-DF2": [4.5, 5.9, 6.8], "r²SCAN+rVV10": [4.3, 5.7, 6.7], "optB88-vdW": [4.1, 5.5, 6.6], "RPBE": [4.5, 5.8, 6.8], "range": [0.4, 0.4, 0.2], "range_without_RPBE": [0.4, 0.4, 0.2]}}}, "in_rev-vdW-DF2": {"apart": {"CH3CHCH*": "C to 2 Ir; C to 1 Ir", "CH3CCH*": "C to 2 Ir (×2)", "H*": "H to 1 Ir"}, "along_the_path": {"before": {"eV_against_the_top_on_the_structures_mesh": -0.22, "parting_C3–H4_Å": 1.1, "bonded": "C to 3 Ir; H to 1 Ir; C to 1 Ir"}, "top": {"eV_against_the_top_on_the_structures_mesh": 0.0, "parting_C3–H4_Å": 1.34, "bonded": "C to 2 Ir (×2); H to 1 Ir"}, "after": {"eV_against_the_top_on_the_structures_mesh": -0.58, "parting_C3–H4_Å": 2.7, "bonded": "C to 2 Ir (×2); H to 2 Ir"}}, "at_the_top": {"bonds_to_the_slab_Å": {"C1–Ir(s)": [2.02, 2.2], "C3–Ir(s)": [2.18, 2.22], "H4–Ir(s)": [1.7]}, "own_bonds_Å": {"C1–H2": 1.1, "C1–C3": 1.43, "C3–H4": 1.34, "C3–C5": 1.51, "C5–H6": 1.1, "C5–H7": 1.1, "C5–H8": 1.1}, "bader_charge_e": -0.18, "bader_charges_e": {"C1": -0.22, "H2": 0.07, "C3": -0.18, "H4": 0.03, "C5": 0.04, "H6": 0.03, "H7": 0.02, "H8": 0.03}, "work_function_eV": {"clean": 5.75, "with_it": 4.93}, "d_band_centre_of_the_bonded_atoms_when_clean_eV": -2.13, "largest_move_of_a_slab_atom_Å": 0.14, "wavenumbers_cm-1": "187i 152 168 230 275 303 379 629 672 763 804 916 1002 1007 1116 1285 1350 1411 1419 1842 2925 2989 3015 3018", "structure_Å": "C1 0.00 0.00 1.70; H2 -0.01 -0.77 2.48; C3 -0.77 1.19 1.83; H4 -0.01 2.30 1.78; C5 -1.65 1.50 3.03; H6 -2.21 0.60 3.32; H7 -1.03 1.83 3.88; H8 -2.37 2.30 2.80; Ir(s) 1.22 0.01 0.09; Ir(s) -1.56 0.06 0.14; Ir(s) -0.20 2.45 0.09"}}, "run_times": ["a search for a fragment's poses with the learned potential PET-MAD (104 atoms): 522 s on 16 vCPUs (AMD EPYC).", "a search for a step's saddles with the learned potential PET-MAD (104 atoms): 1,531 s on 16 vCPUs (AMD EPYC).", "rev-vdW-DF2 search for a saddle and its ends in our DFT code, with the learned potential PET-MAD choosing the steps (104 atoms): 783 s on 16 vCPUs (AMD EPYC).", "rev-vdW-DF2 relaxation of a slab in our DFT code (96 atoms): 58 s on 16 vCPUs (AMD EPYC).", "rev-vdW-DF2 single point on a slab in our DFT code, with a search for lower electronic states, 3 runs (96 to 104 atoms): 30 to 664 s each on 16 vCPUs (AMD EPYC).", "r²SCAN+rVV10 single point on a slab in our DFT code, with a search for lower electronic states, 2 runs (96 to 104 atoms): 206 to 321 s each on 16 vCPUs (AMD EPYC).", "optB88-vdW single point on a slab in our DFT code, with a search for lower electronic states, 2 runs (96 to 104 atoms): 52 to 137 s each on 16 vCPUs (AMD EPYC).", "RPBE single point on a slab in our DFT code, with a search for lower electronic states, 2 runs (96 to 104 atoms): 39 to 99 s each on 16 vCPUs (AMD EPYC).", "searches for saddles and their ends with a learned potential, and not DFT (104 atoms): 7 s on one shared H100.", "rev-vdW-DF2 force constants of an adsorbate by finite differences in our DFT code, 2 runs (104 atoms): 702 to 874 s each on 16 vCPUs (AMD EPYC)."]}